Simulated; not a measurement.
{"formula": "MgGe4V8O16F8", "space_group": "P1", "property": "magnetic ground state among collinear orders", "method": {"name": "r²SCAN+U (U = 1 eV on V)", "program": "dft", "known_error": "On oxides and halides with a U in our tests, it told rightly whether a magnet has a net moment or is an antiferromagnet in 158 of 184, missed measured ordered moments by 0.3 μB on average, and gave an order to 10 of 11 that really have none. Its competing phases and elements may have used any of our builds. Put on one zero, their energies agreed within 0.13 meV per atom in nine of ten, but about one magnetic run in fifty ended in another state."}, "notes": ["The moments are spins alone, and a site's is that within a sphere whose radius is about 0.4 of its atom's shortest bond.", "A label such as V1 counts that element's sites, in the structure's order.", "In our tests on oxides, the gap in r²SCAN with a U missed measured ones by 0.5 eV on average, and was about as often too wide as too narrow."], "caution": "Some of these results are doubtful; see the notes after them.", "structure": {"cell": {"a": 5.035, "b": 8.959, "c": 9.518, "alpha": 89.77, "beta": 89.91, "gamma": 91.32}, "sites": [["Mg", "1a", 0.0084, 0.006, -0.0015], ["Ge", "1a", 0.0108, 0.3113, 0.1655], ["Ge", "1a", 0.2364, 0.7726, 0.0383], ["Ge", "1a", 0.5078, 0.7971, 0.5402], ["Ge", "1a", 0.7146, 0.2993, 0.6501], ["V", "1a", 0.0223, 0.9603, 0.7076], ["V", "1a", 0.0206, 0.6319, 0.732], ["V", "1a", 0.1999, 0.1368, 0.4653], ["V", "1a", 0.2087, 0.4675, 0.4692], ["V", "1a", 0.5147, 0.1464, 0.9661], ["V", "1a", 0.5224, 0.4558, 0.9656], ["V", "1a", 0.6883, 0.9635, 0.2368], ["V", "1a", 0.7238, 0.6374, 0.2325], ["O", "1a", 0.0552, 0.3041, 0.3468], ["O", "1a", 0.1572, 0.8022, 0.858], ["O", "1a", 0.312, 0.3005, 0.0738], ["O", "1a", 0.3187, 0.6419, 0.5988], ["O", "1a", 0.33, 0.9582, 0.5886], ["O", "1a", 0.3749, 0.9539, 0.0785], ["O", "1a", 0.4032, 0.2995, 0.5641], ["O", "1a", 0.4113, 0.6232, 0.0923], ["O", "1a", 0.5575, 0.7913, 0.3592], ["O", "1a", 0.6651, 0.3019, 0.833], ["O", "1a", 0.8177, 0.7979, 0.6308], ["O", "1a", 0.8298, 0.4657, 0.113], ["O", "1a", 0.8285, 0.1476, 0.1107], ["O", "1a", 0.8976, 0.1409, 0.5998], ["O", "1a", 0.9087, 0.458, 0.6028], ["O", "1a", 0.9146, 0.8042, 0.1147], ["F", "1a", 0.0105, 0.9867, 0.3593], ["F", "1a", 0.0427, 0.6179, 0.3548], ["F", "1a", 0.1868, 0.1093, 0.8418], ["F", "1a", 0.1975, 0.4879, 0.8461], ["F", "1a", 0.4926, 0.1167, 0.3397], ["F", "1a", 0.5255, 0.492, 0.3523], ["F", "1a", 0.7113, 0.6109, 0.8514], ["F", "1a", 0.7331, 0.9916, 0.8557]], "relaxed_in": "r²SCAN+U (U = 1 eV on V)", "starting_structure": "a calculated one from the Materials Project"}, "values": {"magnetic_order": "antiferromagnetic", "kind_of_order_is_decided_in_this_method": true, "net_moment_μB_per_formula_unit": 0.0, "site_moments_μB": {"V1": [1.49, -1.49], "V2": [1.52, -1.52], "V3": [1.5, -1.5], "V4": [1.52, -1.52], "V5": [1.96, -1.96], "V6": [1.75, -1.75], "V7": [1.98, -1.98], "V8": [1.71, -1.71]}, "list_of_orders": [{"order": "the ground state's order (spins opposed in all of the V1–V3 pairs at 2.96 Å, all of the V1–V2 pairs at 3.00 Å, none of the V2–V4 pairs at 3.06 Å, none of the V6–V8 pairs at 3.18 Å, none of the V3–V7 pairs at 3.63 Å, none of the V4–V8 pairs at 3.67 Å and none of the V2–V6 pairs at 3.67 Å)", "energy_meV_per_magnetic_atom": -16.3}, {"order": "spins opposed in all of the V1–V3 pairs at 2.96 Å, all of the V1–V2 pairs at 3.00 Å, none of the V2–V4 pairs at 3.06 Å, none of the V6–V8 pairs at 3.18 Å, none of the V3–V7 pairs at 3.63 Å, none of the V4–V8 pairs at 3.67 Å and all of the V2–V6 pairs at 3.67 Å", "energy_meV_per_magnetic_atom": -14.9}, {"order": "spins opposed in all of the V1–V3 pairs at 2.96 Å, all of the V1–V2 pairs at 3.00 Å, all of the V2–V4 pairs at 3.06 Å, all of the V6–V8 pairs at 3.18 Å, none of the V3–V7 pairs at 3.63 Å, all of the V4–V8 pairs at 3.67 Å and none of the V2–V6 pairs at 3.67 Å", "energy_meV_per_magnetic_atom": -13.9}, {"order": "spins opposed in all of the V1–V3 pairs at 2.96 Å, none of the V1–V2 pairs at 3.00 Å, all of the V2–V4 pairs at 3.06 Å, all of the V6–V8 pairs at 3.18 Å, all of the V3–V7 pairs at 3.63 Å, all of the V4–V8 pairs at 3.67 Å and all of the V2–V6 pairs at 3.67 Å", "energy_meV_per_magnetic_atom": -0.9}, {"order": "parallel spins", "energy_meV_per_magnetic_atom": 0}]}, "ground_state": {"method": "r²SCAN+U", "program": "dft", "energy_above_hull_meV_per_atom": 95}, "notes_on_the_results": {"notes": ["By their coarse meshes of k-points, the list's energies can be several meV off.", "Spins are parallel out to 2.77 Å, and opposed in all of the V1–V3 pairs at 2.92 Å and in none of the V7–V8 pairs at 2.93 Å. The pairs that F bridges at over 140° are V–F–V at 3.66 to 3.95 Å (140 to 146°), all parallel.", "This is the lowest state found from 52 collinear starts. The list's distances and energies, per V, are from rougher runs with fewer k-points, on the structure relaxed from parallel spins. With the two compared states relaxed and with the full k-points, this state lies 20 meV per V below parallel spins. The list leaves out further states, from −13.8 up.", "The electrons with a U may settle in several states, and this is the lowest that a search found in this cell."]}}